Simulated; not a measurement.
{"formula": "TaV(PO4)3", "space_group": "R3c", "property": "electronic permittivity and Born charges", "method": {"name": "HSE06 perturbation theory, with the ions held, on the structure from r²SCAN+U (U = 1 eV on V), in its magnetic order", "program": "dft", "known_error": "In our tests of HSE06 on 15 magnetic insulators, beside four in which it gave no value or didn't finish, the electronic permittivity was typically 6% from the measured one, and no crystal's mean error was much over 10%, except in two compounds of Eu, whose values were 20 and 51% too high."}, "notes": ["The indices and the reflectance, at normal incidence, hold well below the gap and above the vibrations, and the polarisability is by Clausius and Mossotti's relation. A single permittivity is a mean over directions, and the single index and the reflectance follow from the mean electronic permittivity. The principal indices are listed lowest first, and the birefringence is their spread.", "Tensors have x along a and y in the plane of a and b, and a Born tensor is that of the atom at its site's listed position, with a row for each direction of the field. An element's sites are numbered in the structure's order.", "The structure's stability wasn't tested in HSE06.", "The values leave out spin–orbit coupling.", "The remaining notes are on the crystal's structure and ground state.", "r²SCAN+U can choose the wrong magnetic order, or give one to a crystal that really has none.", "A U can give moments to a compound with one d electron that really has none, as it does the metal SrVO₃, and VO₂, whose ions really pair."], "caution": "Some of these results are doubtful; see the notes after them.", "structure": {"cell": {"a": 8.6, "c": 21.62}, "sites": [["Ta", "6a", 0, 0, -0.0014], ["V", "6a", 0, 0, 0.2181], ["P", "18b", 0.0561, 0.3777, 0.2775], ["O", "18b", 0.0201, 0.1931, 0.5531], ["O", "18b", 0.0357, 0.1933, 0.27], ["O", "18b", 0.1565, 0.4661, 0.6166], ["O", "18b", 0.1657, 0.467, 0.335]], "relaxed_in": "r²SCAN+U (U = 1 eV on V)", "starting_structure": "a guess, made by putting other elements into another crystal's structure, and relaxing or resizing it with learned potentials"}, "values": {"electronic_permittivity": 3.3, "refractive_index": 1.82, "principal_refractive_indices": [1.783, 1.835, 1.835], "birefringence": 0.053, "reflectance_below_the_gap": 0.084, "electronic_polarisability_Å3_per_formula_unit": 23.9, "electronic_permittivity_tensor": [[3.37, 0, 0], [0, 3.37, 0], [0, 0, 3.18]], "born_charges_e": [{"site": "Ta", "mean": 7.1, "tensor": [[7.29, 0.49, 0], [-0.49, 7.29, 0], [0, 0, 6.7]]}, {"site": "V", "mean": 6.1, "tensor": [[6.18, -0.16, 0], [0.16, 6.18, 0], [0, 0, 5.95]]}, {"site": "P", "mean": 5.02, "tensor": [[4.95, 0.26, -0.17], [-0.14, 5.58, 0.15], [-1.24, 0.93, 4.55]]}, {"site": "O1", "mean": -2.32, "tensor": [[-1.81, 0.91, 1.03], [0.84, -2.5, -1.55], [0.66, -1.33, -2.66]]}, {"site": "O2", "mean": -2.51, "tensor": [[-1.68, 0.84, 0.45], [1.16, -4.12, -1.52], [0.72, -1.6, -1.73]]}, {"site": "O3", "mean": -2.45, "tensor": [[-1.74, -1.29, -0.55], [-1.11, -3.88, -1.09], [-0.81, -1.48, -1.73]]}, {"site": "O4", "mean": -2.14, "tensor": [[-1.55, -0.76, -0.86], [-0.54, -2.23, -1.39], [-0.58, -1.41, -2.64]]}]}, "ground_state": {"method": "r²SCAN+U", "program": "dft", "energy_above_hull_meV_per_atom": 0, "magnetic_order": "ferromagnetic", "kind_of_order_is_decided_in_this_method": false}, "notes_on_the_results": {"notes": ["Where the gap without exact exchange is narrow or closed, as it is here, HSE06's electronic permittivity can be far off.", "The remaining notes are on the crystal's structure and ground state.", "The magnetic order is undecided, since the lowest states are too close to rank with confidence.", "The gap depends on the order: in r²SCAN+U and on the same k-points, another state, with opposed spins and no net moment, has a gap that is 0.15 eV wider."]}, "run_times": {"this_property": ["HSE06 single point (34 atoms, 16 k-points, spin-polarised): 4.7 min on 16 vCPUs (AMD EPYC).", "HSE06 DFPT permittivity and Born charges with their ground state (34 atoms, 16 k-points, further k-points of its own for the field's response, spin-polarised): 4.9 min on 32 vCPUs (AMD EPYC).", "Together these used 3.9 vCPU-hours."]}}